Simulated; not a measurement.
{"step": "Co(tmeda)Cl* + Al(CH3)2Cl2* → Co(tmeda)(CH3)Cl* + Al(CH3)Cl2*", "abbreviations": {"tmeda": "tetramethylethylenediamine, C6H16N2"}, "face": "CoAl(110)", "about": "Part of a network of reactions for the thermal atomic layer deposition of CoAl on itself. The slab was cut from the crystal at rev-vdW-DF2's lattice (a = 2.839 Å), and is 6.2 Å thick, with its lowest 50% of atoms held and Al and Co outermost. It's the face that NiAl and RhAl have lowest in rev-vdW-DF2, and its surface energy is 5% above that of CoAl's own lowest, (210), at the middle of the film's range of chemical potentials. In rev-vdW-DF2's tests of this slab with Cl, CO and an adatom, a finer k-mesh than the energies' moved an energy of adsorption by up to 0.02 eV (0.8%), a wider cell (where the site was the same) by 0.006 eV (0.3%), and more held layers by 0.04 eV (1.9%), where the percentages are of those energies' mean size. The clean slab has no moment in rev-vdW-DF2, but r²SCAN+rVV10 has a magnetic state that is 41 meV an atom lower, which isn't used.", "method": "Plane-wave PAW DFT in our DFT code. rev-vdW-DF2 made the structures and vibrations, from starts that learned potentials proposed, and r²SCAN+rVV10, optB88-vdW and RPBE are single points on those structures. optB88-vdW is close kin to rev-vdW-DF2, so their agreement shows little, and RPBE has no dispersion, so it binds large fragments too weakly. A star marks what is adsorbed. Each fragment is alone in its cell on a clean face, where a film that grows is crowded and rough. Energies are electronic, with no zero-point energy unless they say so. The slab is Al56Co56, with its lowest 56 atoms held, in a cell of 1.60 nm² by 25 Å, with a dipole correction. Its k-mesh is 2×2 shifted for structures and 2×2 shifted for energies, which are extrapolated from a Gaussian smearing of 0.2 eV. Each energy had a search for lower electronic states. rev-vdW-DF2's also tested for a magnet, and the other methods have spin only where it found one. Wavenumbers are with the slab held still, so by the reduced mass the stretch of a bond to one of its atoms is too low, by up to about half where that atom is much the lighter. Reactants and products are each at their lowest found, and apart, from runs that aren't among those timed here. Atoms count as bonded within 1.22 times the sum of their covalent radii plus 0.1 Å, and hollows of different stacking aren't told apart.", "search": "The learned potential PET-MAD began 36 scans and 80 guesses with the bonds half made, and refined the lowest, which it also tried at 24 other places. Another learned potential climbed from 32 copies of the lowest tops. DFT tried 1 of the lowest paths, and a lower one may exist. Moves between sites and conformers are taken to be faster than the step. One calculator jumped between all these structures, which is the likely cause of any warning on its trajectory's energy.", "known_errors": ["Against 15 barriers of small molecules on Ru, Rh, Ir and NiAl, derived from measurements (three are those of functionals that match molecular beams, one of them RPBE), the mean absolute error was 0.41 eV (46% of the mean size) in rev-vdW-DF2, 0.50 (55%) in r²SCAN+rVV10, 0.35 (39%) in optB88-vdW and 0.16 (18%) in RPBE. On average rev-vdW-DF2 put the 7 from the gas 0.56 eV (77%) too low, the 5 splittings on the surface 0.29 eV (31%) too low and the 3 recombinations 0.28 eV (22%) too high. In rev-vdW-DF2, 29 differences between them of over 0.2 eV (0.87 on average) were 58% off, and 86% had the right sign. So rev-vdW-DF2 missed our pass mark (0.2 eV and 25%, with differences under 50% off and 85% right in sign). RPBE met it. Trends between faces are barely tested. No measured case had a halogen, a precursor or a large ligand, or was on Mo or a silicide.", "In all 26 whole reactions that were checked against tabulated enthalpies (of metal halides, carbonyls and RuO₄), all four methods put the way from the gaseous precursor to the film too far uphill, by a mean 1.6 to 1.9 eV a molecule (47% to 57% of the mean size). Their spread doesn't show this error, and how it's shared among the steps is unknown.", "A random 162 steps were searched again on PET-MAD alone, about three times as hard and from another seed. In rev-vdW-DF2 its top was over 0.1 eV lower (about 14% of a typical barrier) in 24, and that much higher in 11. Only 10 of the lower ones were converged saddles that lead to the products, and those were at most 0.5 eV lower.", "As a test of the program alone, VASP made r²SCAN+rVV10 single points on the same structures for 1099 steps of smaller fragments without spin. Its barriers differed from our DFT code's by a mean 0.004 eV (0.6% of their mean size), and by at most 0.03."], "outcome": "On the lowest proposed path DFT couldn't converge this step's saddle, so the barrier is only an estimate, which may be too high or too low. The top is no stationary point: DFT relaxed it with its reacting coordinates held where PET-MAD's path was highest, and with springs on any other bond within the adsorbate that was about to part. ", "reaction_energy_eV": {"rev-vdW-DF2": 0.71, "optB88-vdW": 0.8, "RPBE": 0.88, "signs": "agree"}, "in_rev-vdW-DF2": {"apart": {"Co(tmeda)Cl*": "Co to 2 Al and 1 Co; Cl to 1 Co", "Al(CH3)2Cl2*": "Al to 2 Al and 2 Co; Cl to 1 Al and 2 Co (×2)", "Al(CH3)Cl2*": "Al to 1 Al and 1 Co; Cl to 1 Al; Cl to 1 Co", "Co(tmeda)(CH3)Cl*": "Co to 2 Al and 1 Co; C to 1 Al and 1 Co; H to 1 Co (×2); Cl to 1 Al and 2 Co"}, "at_the_top": {"bonds_to_the_slab_Å": {"Co1–Al(s)": [2.63], "Cl26–Co(s)": [2.31], "Cl26–Al(s)": [2.45], "Al27–Co(s)": [2.39], "Al27–Al(s)": [2.8, 2.98], "C28–Co(s)": [2.15], "C28–Al(s)": [2.54], "Cl37–Co(s)": [2.33]}, "own_bonds_Å": {"Co1–N6": 2.23, "C2–N6": 1.48, "N6–C7": 1.48, "N6–C11": 1.48, "C11–C14": 1.51, "Co1–N17": 2.18, "C14–N17": 1.48, "N17–C18": 1.48, "N17–C22": 1.48, "Co1–Cl26": 2.42, "Al27–C28": 2.37, "Co1–C32": 2.03, "Al27–C32": 2.48, "Al27–Cl36": 2.15, "Al27–Cl37": 2.38}, "bader_charge_e": -0.6, "bader_charges_e": {"Co1": 0.57, "C2": 0.3, "N6": -0.94, "C7": 0.29, "C11": 0.31, "C14": 0.31, "N17": -0.94, "C18": 0.28, "C22": 0.29, "Cl26": -0.69, "Al27": 2.03, "C28": -0.52, "C32": -0.46, "Cl36": -0.82, "Cl37": -0.72}, "work_function_eV": {"clean": 5.01, "with_it": 3.78}, "d_band_centre_of_the_bonded_atoms_when_clean_eV": -0.72, "moment_of_the_cell_μB": 2.6, "largest_move_of_a_slab_atom_Å": 0.3, "wavenumbers_cm-1": "158i 42 45 54 59 65 68 79 87 97 107 117 123 136 154 161 178 189 191 197 205 210 217 222 230 234 252 256 263 269 272 293 322 343 352 362 397 399 431 444 463 470 482 576 686 706 727 762 765 785 809 918 935 980 994 1001 1022 1042 1067 1079 1101 1133 1162 1188 1215 1225 1258 1271 1277 1305 1330 1349 1360 1365 1376 1389 1392 1397 1413 1417 1418 1425 1427 1431 1437 1449 1450 1457 1459 2725 2763 2778 2825 2878 2890 2891 2894 2900 2913 2917 2935 2982 2992 3008 3012 3030 3035 3041 3054 3061 3103", "structure_Å": "Co1 0.00 0.00 2.52; C2 -0.65 1.57 5.05; H3 -0.40 2.23 5.90; H4 -0.95 0.59 5.43; H5 -1.49 2.00 4.50; N6 0.51 1.43 4.14; C7 0.92 2.77 3.67; H8 0.08 3.24 3.15; H9 1.75 2.68 2.95; H10 1.23 3.41 4.52; C11 1.63 0.80 4.89; H12 1.63 1.14 5.94; H13 2.57 1.13 4.44; C14 1.52 -0.71 4.84; H15 0.56 -1.05 5.25; H16 2.33 -1.18 5.43; N17 1.58 -1.19 3.43; C18 2.94 -0.94 2.90; H19 3.15 0.12 2.77; H20 3.01 -1.41 1.89; H21 3.71 -1.41 3.54; C22 1.36 -2.65 3.39; H23 1.25 -2.97 2.34; H24 0.44 -2.91 3.93; H25 2.21 -3.18 3.85; Cl26 -1.76 1.56 1.95; Al27 -3.44 -2.28 2.20; C28 -4.56 -0.21 1.88; H29 -5.57 -0.50 2.23; H30 -4.62 0.90 1.86; H31 -3.92 -0.30 2.79; C32 -1.51 -1.14 3.26; H33 -1.64 -1.23 2.15; H34 -2.23 -0.51 3.78; H35 -1.29 -2.08 3.77; Cl36 -4.72 -2.81 3.85; Cl37 -2.15 -4.27 2.15; Al(s) 0.74 -0.40 0.02; Al(s) -1.66 2.97 -0.05; Co(s) -1.55 0.44 -0.07; Al(s) -1.61 -2.02 -0.14; Al(s) -4.02 -3.70 -0.14; Co(s) -3.97 -1.25 0.10; Al(s) -4.00 1.25 -0.11; Co(s) -1.65 -4.53 -0.11"}}, "notes": ["Whatever has over nine atoms other than H is in a wider cell than the rest. Each energy is taken against its own cell's clean slab."], "doubts": ["Some of these results are doubtful; see the notes after them."], "notes_on_the_results": {"doubts": ["Co(tmeda)Cl* has a moment, but r²SCAN+rVV10 would make the whole slab a magnet. So that method ran without spin, and its energy includes rev-vdW-DF2's change with spin, of -0.22 eV.", "Al(CH3)2Cl2* is 0.56 eV higher in rev-vdW-DF2 in the lowest pose found with no bond past the usual limit.", "Al(CH3)2Cl2* has a pose 0.15 eV lower in rev-vdW-DF2 that counts as broken, though its Al–C distance is only 2.85 Å, so its energy depends on where a bond is taken to end.", "Co(tmeda)(CH3)Cl* has a moment, but r²SCAN+rVV10 would make the whole slab a magnet. So that method ran without spin, and its energy includes rev-vdW-DF2's change with spin, of -0.05 eV.", "The top has a moment, but r²SCAN+rVV10 would make the whole slab a magnet. So that method ran without spin, and its energy includes rev-vdW-DF2's change with spin, of -0.38 eV."]}, "run_times": ["a search for a fragment's poses with the learned potential PET-MAD (138 atoms): 2,057 s on 16 vCPUs (Intel Xeon).", "a search for a step's saddles with the learned potential PET-MAD (149 atoms): 5,685 s on 16 vCPUs (AMD EPYC).", "rev-vdW-DF2 search for a saddle and its ends in our DFT code, with the learned potential PET-MAD choosing the steps (149 atoms): 31,904 s on 16 vCPUs (Intel Xeon).", "rev-vdW-DF2 relaxation of a slab in our DFT code (112 atoms): 90 s on 16 vCPUs (AMD EPYC).", "rev-vdW-DF2 single point on a slab in our DFT code, with a search for lower electronic states, 4 runs (112 to 149 atoms): 39 to 1,884 s each on 16 vCPUs (AMD EPYC, Intel Xeon).", "r²SCAN+rVV10 single point on a slab in our DFT code, with a search for lower electronic states, 2 runs (112 to 149 atoms): 184 to 229 s each on 16 vCPUs (AMD EPYC).", "optB88-vdW single point on a slab in our DFT code, with a search for lower electronic states, 2 runs (112 to 149 atoms): 59 to 1,320 s each on 16 vCPUs (AMD EPYC).", "RPBE single point on a slab in our DFT code, with a search for lower electronic states, 2 runs (112 to 149 atoms): 37 to 2,907 s each on 16 vCPUs (AMD EPYC, Intel Xeon).", "searches for saddles and their ends with a learned potential, and not DFT (149 atoms): 42 s on one shared H100.", "rev-vdW-DF2 force constants of an adsorbate by finite differences in our DFT code, 7 runs (149 atoms): 1,377 to 3,941 s each on 16 vCPUs (AMD EPYC, Intel Xeon)."]}